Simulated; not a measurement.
{"formula": "YScSi2O7", "space_group": "C2", "property": "electric field gradients and quadrupole couplings", "method": {"name": "r²SCAN", "program": "dft", "known_error": "In our tests on 74 crystals, 83 quadrupole couplings of various elements lay typically 10% from the measured ones, and within 25% four times in five, though small ones can be far off."}, "notes": ["The gradients are for atoms at rest. Vzz is the tensor's principal value of largest size. A coupling is the size of eQVzz/h, for the isotope's tabulated quadrupole moment Q (Stone, IAEA, INDC(NDS)-0833, 2021). A site's number counts its element's sites in the structure's order.", "The remaining notes are on the crystal's structure and ground state.", "The gap in r²SCAN is typically 20 to 30% too narrow, by our tests."], "caution": "Some of these results are doubtful; see the notes after them.", "structure": {"cell": {"a": 6.716, "b": 8.68, "c": 4.683, "beta": 101.65}, "sites": [["Y", "2a", 0, 0, 0], ["Sc", "2a", 0, 0.3885, 0], ["Si", "4c", 0.2197, 0.7048, 0.4138], ["O", "2b", 0, 0.7426, 0.5], ["O", "4c", 0.1169, 0.2, 0.2804], ["O", "4c", 0.2144, 0.546, 0.2268], ["O", "4c", 0.2437, 0.3515, 0.7873]], "relaxed_in": "r²SCAN", "starting_structure": "a calculated one from the Materials Project"}, "values": {"sites": {"Y": {"Vzz_1e21_V_per_m2": 13.4, "asymmetry": 0.56}, "Sc": {"Vzz_1e21_V_per_m2": -2.8, "asymmetry": 0.81, "Vzz_axis": "at 33° to its shortest bond (to O)", "isotope": "45Sc", "quadrupole_coupling_size_MHz": 14.9, "highest_NQR_line_MHz": 2.96}, "Si": {"Vzz_1e21_V_per_m2": 2.24, "asymmetry": 0.48}, "O1": {"Vzz_1e21_V_per_m2": 8.42, "asymmetry": 0.24, "isotope": "17O", "quadrupole_coupling_size_MHz": 5.21, "highest_NQR_line_MHz": 1.55}, "O2": {"Vzz_1e21_V_per_m2": 5.51, "asymmetry": 0.74, "isotope": "17O", "quadrupole_coupling_size_MHz": 3.41, "highest_NQR_line_MHz": 0.941}, "O3": {"Vzz_1e21_V_per_m2": 4.95, "asymmetry": 0.55, "isotope": "17O", "quadrupole_coupling_size_MHz": 3.07, "highest_NQR_line_MHz": 0.874}, "O4": {"Vzz_1e21_V_per_m2": 4.8, "asymmetry": 0.19, "isotope": "17O", "quadrupole_coupling_size_MHz": 2.97, "highest_NQR_line_MHz": 0.885}}}, "ground_state": {"method": "r²SCAN", "program": "dft", "energy_above_hull_meV_per_atom": 0, "magnetic_order": "none"}, "notes_on_the_results": {"notes": ["Where the asymmetry is near 1, Vzz's sign and axis say little."]}, "run_times": {"this_property": ["r²SCAN single point with electric field gradients (11 atoms, 288 k-points): 16 s on 4 vCPUs (AMD EPYC)."]}}